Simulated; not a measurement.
{"formula": "Er2O2(CN2)", "space_group": "P-3m1", "property": "refractive index and optical absorption", "method": {"name": "r²SCAN by independent particles, moved to HSE06's gap, without excitons, local fields, phonons or spin–orbit coupling", "program": "our DFT code"}, "notes": ["Local fields, which are strong in a molecule or a molecular ion, would lower the index most along its bonds, and can halve the birefringence, though they hardly changed a carbonate's. The 4f electrons of Er are held in the core, so every transition from or to them is missing, and the real crystal can absorb light below these onsets.", "The remaining notes are on the crystal's structure and ground state.", "Er is calculated as trivalent, with its 4f electrons held in the core, so their moment and levels are left out. Its PAW file is pslibrary's, regenerated with an added f projector that was set by agreement with VASP.", "The gap in r²SCAN is usually too narrow, but the 4f levels that are left out, above all Pr's and Tb's, can really lie inside a wide gap, and make the real one narrower still."], "structure": {"cell": {"a": 3.656, "c": 8.11}, "sites": [["Er", "2d", "1/3", "2/3", 0.3237], ["C", "1a", 0, 0, 0], ["O", "2d", "1/3", "2/3", 0.6025], ["N", "2c", 0, 0, 0.1512]], "relaxed_in": "r²SCAN", "starting_structure": "a calculated one from the Materials Project"}, "values": {"refractive_index_at_long_wavelengths": 1.95, "electronic_permittivity": 3.79, "refractive_index_at_589_nm": 1.98, "refractive_index_at_589_nm_by_polarisation": {"across c": 1.85, "along c": 2.22}, "birefringence_at_long_wavelengths": 0.332, "birefringence_at_589_nm": 0.362, "abbe_number": 39, "onset_of_direct_absorption_at_1_per_μm_eV": 6.11, "onset_above_band_gap_eV": 0.87, "onset_of_direct_absorption_at_10_per_μm_eV": 6.46, "direct_absorption_at_589_nm_per_μm": 0, "efficiency_of_an_ideal_solar_cell_0.5_μm_thick_by_direct_absorption_percent": 0.0}, "ground_state": {"method": "r²SCAN", "program": "our DFT code", "energy_above_hull_meV_per_atom": 0, "magnetic_order_without_4f_moments": "none"}, "notes_on_the_results": {"notes": ["Every transition is moved up by 0.83 eV, which makes the least direct gap 5.24 eV, as in HSE06. That is also its band gap.", "The transition across r²SCAN's least direct gap, at Γ, is forbidden or nearly so: its Kane energy 2|p|²/m is under 0.01 eV. The first transition at that point whose mean Kane energy is 1 eV or more lies 0.82 eV higher.", "Direct absorption that is under 1 per μm, but can still matter in a thick piece, begins at the least direct gap of 5.24 eV.", "Some polarisation reaches 1 per μm at 6.06 eV, and at 6.23 eV all of them do, a spread of 0.17 eV. By axis, it is first reached at 6.23 eV across c and 6.06 eV along c.", "Up to 12 eV, the mean ε₂, smoothed, has peaks of 7.1 at 7.5 eV, 6.0 at 8.7 eV and 4.3 at 9.7 eV.", "The onsets share the error of HSE06's gap. In our tests on crystals other than halides to which it gave 4 to 6 eV, HSE06 missed 14 measured band gaps by 0.4 eV on average, nearly always too narrow, and 28 edges of absorption by as much, either way.", "The remaining notes are on the crystal's structure and ground state.", "An estimate puts this formula's other structure higher. It rests on a stored DFT result in VASP's r²SCAN, shifted by a fit to the scale of our DFT code's r²SCAN. Only the shift depends on a structure that a learned potential relaxed."], "on_the_method": {"known_error": "We have no test with 4f electrons held in the core, and in our tests on 54 other crystals with direct gaps over 1.2 eV, it missed the refractive index measured below the gap by 3% on average."}}, "run_times": {"this_property": ["Our DFT code, HSE06 single point with band energies (7 atoms, 75 k-points, bands at 5 k-points): 30 s on 16 vCPUs (AMD EPYC).", "Our DFT code, r²SCAN single point with independent-particle optics, 2 runs (7 atoms, 243 k-points): 7 s (1 k-point for the optics, 23 empty bands) and 3.2 min (32 empty bands) on 4 vCPUs (AMD EPYC).", "Together these used 21 vCPU-minutes."]}}